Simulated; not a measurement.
{"formula": "SnSi2As4", "space_group": "P-42m", "property": "orbital make-up of the electronic states", "method": {"name": "r²SCAN, with Löwdin's projections of the states", "program": "our DFT code", "known_error": "In our tests on 61 crystals, our DFT code and VASP agreed within 0.05 eV on a centre and 1 point on a share nine times in ten, but another choice of orbitals often changes a share by 10 to 60% of itself, and typically moves a centre by 0.1 eV, or by 0.3 for an early metal's d and 0.7 for a metal's p."}, "notes": ["Our DFT code projects the states on free atoms' orbitals, made orthogonal by Löwdin's method, and our own script averages over energy, so counts and shares are approximate.", "A shell's centre is the mean energy of the middle 80% of its filled states, over all its element's atoms, and its marks are the means around their 10% and 90% points. Its count includes its share of the bonds, so a formally empty shell has one too.", "Energies are from the valence-band top, and states are counted down to −17 eV. A shell may have gaps between its marks, so its centre is a mean and needn't be a level. Weight in a distant band can pull a mark far out, and the centre too.", "The shares of the highest filled and the lowest empty state are means over any states that are degenerate with them. Those within 0.3 eV can differ, since a flatter band nearby can outweigh that state.", "The rest of the states lies in shells that aren't named, such as most elements' outer s, or in no orbital, as between the atoms.", "These states are calculated without spin–orbit coupling, which would split Sn 5p."], "caution": "The crystal's structure or ground state is in some doubt; see the notes after the results.", "structure": {"cell": {"a": 5.406, "c": 5.717}, "sites": [["Sn", "1a", 0, 0, 0], ["Si", "2f", 0.5, 0, 0.5], ["As", "4n", 0.2889, 0.2889, 0.2479]], "relaxed_in": "r²SCAN", "starting_structure": "a calculated one from the Alexandria database"}, "values": {"filled_shells": {"Sn 5s": {"electrons_per_atom": 1.3, "centre_eV": -7.81, "lower_mark_eV": -12.2, "upper_mark_eV": -4.0}, "Sn 5p": {"electrons_per_atom": 2.3, "centre_eV": null, "lower_mark_eV": null, "upper_mark_eV": -0.9}, "Si 3p": {"electrons_per_atom": 2.5, "centre_eV": null, "lower_mark_eV": null, "upper_mark_eV": -1.7}, "As 4s": {"electrons_per_atom": 1.7, "centre_eV": -10.61, "lower_mark_eV": -12.8, "upper_mark_eV": -3.6}, "As 4p": {"electrons_per_atom": 3.5, "centre_eV": -3.2, "lower_mark_eV": -7.2, "upper_mark_eV": -0.7}}, "shares_within_0.3_eV_of_the_valence_band_top_percent": {"As 4p": 69, "As 4s": 11, "Sn 5p": 10, "Si 3p": 5, "the rest": 4}, "shares_within_0.3_eV_of_the_conduction_band_bottom_percent": {"As 4p": 51, "Sn 5s": 26, "Sn 5p": 4, "As 4s": 2, "Si 3p": 1, "the rest": 15}, "shares_of_the_highest_filled_state_percent": {"As 4p": 74, "As 4s": 10, "Sn 5p": 8, "Si 3p": 4, "the rest": 3}, "shares_of_the_lowest_empty_state_percent": {"As 4p": 53, "Sn 5s": 32, "As 4s": 1, "the rest": 14}}, "ground_state": {"method": "r²SCAN", "program": "our DFT code", "energy_above_hull_meV_per_atom": 69, "magnetic_order": "none"}, "notes_on_the_results": {"notes": ["Part of Sn 5p lies far down, among the s bands, which pull its lower mark down to −11.6 eV, and can pull its centre too, which comes out at −4.09 eV, so neither is given as a value.", "Part of Si 3p lies far down, among the s bands, which pull its lower mark down to −11.6 eV, and can pull its centre too, which comes out at −4.73 eV, so neither is given as a value.", "The remaining notes are on the crystal's structure and ground state.", "In r²SCAN, a gap as narrow as this crystal's is often half the real one, or less."]}, "run_times": {"this_property": ["Our DFT code, r²SCAN single point with density of states (7 atoms, 180 k-points, 10×10×10 k-mesh for the density of states): 12 s on 16 vCPUs (AMD EPYC)."]}}